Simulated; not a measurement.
{"formula": "Mn13Al4Sb2Si2O28", "space_group": "C2/m", "property": "band gap", "method": {"name": "HSE06, without phonons or spin–orbit coupling, but for the values that name the coupling", "program": "dft", "known_error": "In our tests on eight chalcogenides of divalent manganese, HSE06 missed the measured gap by 0.3 eV on average, and was about 1 eV too narrow in the one oxide."}, "notes": ["The least direct gap is taken within one spin.", "HSE06's band edges were sought on its k-mesh, at points where the ground state's bands lie at or near their edges, and where its own levels pointed to a narrower gap. So a place that symmetry doesn't fix is usually taken from those bands, and is only rough.", "Excitations within a partly filled d shell can absorb light far below this gap.", "That is with the moments along c, and is only an estimate, since a magnet's band edges may be other states in the two methods.", "Coordinates of k are in the reciprocal axes of the conventional cell.", "The remaining notes are on the crystal's structure and ground state.", "r²SCAN+U can choose the wrong magnetic order, or give one to a crystal that really has none."], "caution": "The crystal's structure or ground state is in some doubt; see the notes after the results.", "values": {"band_gap_eV": 2.88, "gap_type": "indirect", "valence_top_at": "near k = (0.49, 1, −0.18)", "conduction_bottom_at": "Γ", "least_direct_gap_eV": 2.94, "least_direct_gap_at": "Γ", "band_gap_with_spin_orbit_eV": 2.88, "sizes_of_the_largest_moments_within_atomic_spheres_μB": {"Mn": 4.34}}, "structure": {"cell": {"a": 5.576, "b": 22.897, "c": 9.106, "beta": 100.77}, "sites": [["Mn", "2a", 0, 0, 0], ["Mn", "4g", 0, 0.2873, 0], ["Mn", "4g", 0, 0.4273, 0], ["Mn", "8j", 0.2166, 0.1455, 0.6435], ["Mn", "8j", 0.2229, 0.4297, 0.6515], ["Al", "8j", 0.2366, 0.2849, 0.6814], ["Sb", "4g", 0, 0.1411, 0], ["Si", "4i", 0.2361, 0, 0.6894], ["O", "4i", 0.0589, 0, 0.3522], ["O", "4i", 0.3129, 0, 0.8717], ["O", "8j", 0.0826, 0.2748, 0.3533], ["O", "8j", 0.1537, 0.4413, 0.3791], ["O", "8j", 0.1692, 0.1516, 0.3997], ["O", "8j", 0.1883, 0.2072, 0.1184], ["O", "8j", 0.1936, 0.0778, 0.1151], ["O", "8j", 0.2381, 0.3547, 0.1206]], "relaxed_in": "r²SCAN+U (U = 1.7 eV on Mn)", "starting_structure": "a calculated one from the Materials Project"}, "ground_state": {"method": "r²SCAN+U", "program": "dft", "energy_above_hull_meV_per_atom": 0, "band_gap_eV": 1.93, "band_gap_with_spin_orbit_eV": 1.94, "magnetic_order": "ferrimagnetic", "kind_of_order_is_decided_in_this_method": false}, "notes_on_the_results": {"notes": ["Both edges belong to the majority spin.", "Spin–orbit coupling doesn't change the gap in r²SCAN+U on this structure, and so is taken not to change HSE06's.", "The remaining notes are on the crystal's structure and ground state.", "The magnetic order is undecided, since most of the net moment is that of Mn spins, alone or in chains or layers, on which the other spins' couplings largely cancel, and no order was obtained that differs only in that these alternate."]}, "run_times": {"this_property": ["HSE06 single point with band energies (49 atoms, 15 k-points, bands at 6 k-points, spin-polarised): 3.0 min on 32 vCPUs (AMD EPYC)."]}}